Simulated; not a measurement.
{"formula": "P4O10", "space_group": "R3c", "property": "band gap", "method": {"name": "HSE06, without phonons or spin–orbit coupling, but for the values that name the coupling", "program": "dft", "known_error": "In our tests on crystals of molecules or rare-gas atoms, HSE06's gap was 2 to 4.6 eV narrower than our G₀W₀'s and 3.8 narrower than one measured band gap, though 0.3 above one edge of absorption."}, "notes": ["HSE06's band edges were sought on its k-mesh, at points where the ground state's bands lie at or near their edges, and where its own levels pointed to a narrower gap. So a place that symmetry doesn't fix is usually taken from those bands, and is only rough.", "Coordinates of k are in the reciprocal axes of the conventional cell.", "The remaining notes are on the crystal's structure and ground state.", "A real form can lie above another if it is made at high pressure or temperature. DFT can also misrank two forms, as r²SCAN puts rutile above anatase, and hcp Co above bcc."], "structure": {"cell": {"a": 9.924, "c": 13.397}, "sites": [["P", "6a", 0, 0, 0], ["P", "18b", 0.0054, 0.1658, 0.1714], ["O", "6a", 0, 0, 0.3927], ["O", "18b", 0.0071, 0.1485, 0.0525], ["O", "18b", 0.0098, 0.3047, 0.2073], ["O", "18b", 0.1475, 0.005, 0.7043]], "relaxed_in": "r²SCAN+rVV10", "starting_structure": "a measured one from the Crystallography Open Database"}, "values": {"band_gap_eV": 7.71, "gap_type": "indirect, but nearly direct", "valence_top_at": "near k = (0.33, 0.33, 0)", "conduction_bottom_at": "Γ", "least_direct_gap_eV": 7.74, "least_direct_gap_at": "Γ", "band_gap_with_spin_orbit_eV": 7.71}, "measured": ["Measured on P2O5 (amorphous): optical gap 8.6 eV (UV absorption edge)."], "ground_state": {"method": "r²SCAN+rVV10", "program": "dft", "energy_above_hull_meV_per_atom": 61, "band_gap_eV": 6.46, "magnetic_order": "none"}, "notes_on_the_results": {"notes": ["Spin–orbit coupling doesn't change the gap in r²SCAN on this structure, and so is taken not to change HSE06's.", "The remaining notes are on the crystal's structure and ground state.", "Its volume ends 7% smaller than in the measured structure from which it began. The calculation leaves out thermal and zero-point expansion.", "The crystal lies 61 meV per atom above another structure of this formula, a measured one (COD 2003536) in space group Pnma, whose strongest bonds, judged by their lengths, form layers."]}, "run_times": {"this_property": ["HSE06 single point with band energies (28 atoms, 3×3×3 k-mesh, bands at 3 k-points): 51 s on 16 vCPUs (Intel Xeon).", "r²SCAN single point, 2 runs (28 atoms): 8 s (32 k-points) and 15 s (108 k-points) on 4 vCPUs (AMD EPYC).", "r²SCAN single point with band energies, 2 runs (28 atoms, 32 k-points): 8 s (bands at 18 k-points) and 15 s (bands at 43 k-points) on 16 vCPUs.", "r²SCAN+SOC single point with band energies (28 atoms, 32 k-points, with a search for the band edges over many further k-points): 2.1 min on 16 vCPUs (Intel Xeon).", "Together these used 55 vCPU-minutes.", "Of these, the runs added for a study of the band edges with spin–orbit coupling (methods run: r²SCAN, r²SCAN+SOC) used 41 vCPU-minutes.", "A calculation may also rest on runs that weren't added for it."]}}